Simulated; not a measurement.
{"formula": "CaFeTi2O6", "space_group": "P4_2/nmc", "property": "magnetic ground state among collinear orders", "method": {"name": "r²SCAN+U (U = 2.5 eV on Fe and 1.4 eV on Ti)", "program": "dft", "known_error": "On oxides and halides with a U in our tests, it told rightly whether a magnet has a net moment or is an antiferromagnet in 158 of 184, missed measured ordered moments by 0.3 μB on average, and gave an order to 10 of 11 that really have none. Its competing phases and elements may have used one too. Put on one zero, their energies agreed within 0.13 meV per atom in nine of ten, but about one magnetic run in fifty ended in another state."}, "notes": ["The moments are spins alone, and a site's is that within a sphere whose radius is about 0.4 of its atom's shortest bond.", "A label such as Fe1 counts that element's sites, in the structure's order.", "In our tests on oxides, the gap in r²SCAN with a U missed measured ones by 0.5 eV on average, and was about as often too wide as too narrow."], "caution": "Some of these results are doubtful; see the notes after them.", "structure": {"origin_choice": 2, "cell": {"a": 7.495, "c": 7.582}, "sites": [["Ca", "4d", 0.25, 0.25, 0.2227], ["Fe", "2a", 0.75, 0.25, 0.75], ["Fe", "2b", 0.75, 0.25, 0.25], ["Ti", "8e", 0, 0, 0], ["O", "8f", 0.0569, 0.9431, 0.25], ["O", "8g", 0.25, 0.0561, 0.9636], ["O", "8g", 0.25, 0.5418, 0.5726]], "relaxed_in": "r²SCAN+U (U = 2.5 eV on Fe and 1.4 eV on Ti)", "starting_structure": "a calculated one from the Materials Project"}, "values": {"magnetic_order": "ferromagnetic", "kind_of_order_is_decided_in_this_method": false, "net_moment_μB_per_formula_unit": 4.0, "magnetisation_T": 0.44, "site_moments_μB": {"Fe1": 3.42, "Fe2": 3.42, "O1": 0.03}, "list_of_orders": [{"order": "parallel spins", "energy_meV_per_magnetic_atom": 0}, {"order": "spins opposed in none of the Fe1–Fe2 pairs at 3.79 Å, half at 5.30 Å and all of the Fe1–Fe1 pairs at 7.49 Å", "energy_meV_per_magnetic_atom": 0.2}, {"order": "spins opposed in none of the Fe1–Fe2 pairs at 3.79 Å, half at 5.30 Å and half of the Fe1–Fe1 pairs at 7.49 Å", "energy_meV_per_magnetic_atom": 0.3}, {"order": "spins opposed in all of the Fe1–Fe2 pairs at 3.79 Å, none at 5.30 Å and none of the Fe1–Fe1 pairs at 7.49 Å", "energy_meV_per_magnetic_atom": 0.7}]}, "ground_state": {"method": "r²SCAN+U", "program": "dft", "energy_above_hull_meV_per_atom": 11}, "notes_on_the_results": {"notes": ["By their coarse meshes of k-points, the list's energies can be several meV off.", "The lowest orders that were compared lie within 1 meV per magnetic atom of each other, so in this method the crystal would order only below about 10 K, if at all, unless other pairs of spins couple more strongly.", "The magnetic order is undecided, since the lowest states are too close to rank with confidence. One of them has opposed spins and no net moment, and the values are for another.", "This is the lowest state found from 15 collinear starts. The list's distances and energies, per Fe, are from rougher runs with fewer k-points, on the structure relaxed from parallel spins. With the full k-points, and relaxed only where that promised a gain, the best other state lies 0.2 meV per Fe higher. The gap depends on the order: in r²SCAN+U and on the same k-points, another state, with opposed spins and no net moment, has a gap that is 0.10 eV wider. The list leaves out further states, from +0.3 up.", "The electrons with a U may settle in several states, and this is the lowest that a search found in this cell."]}}